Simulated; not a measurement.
{"formula": "ZrSnS3", "space_group": "Pnma", "property": "band gap", "method": {"name": "HSE06, without phonons or spin–orbit coupling, but for the values that name the coupling", "program": "dft", "known_error": "In our tests on 150 semiconductors to which it gave 1 to 4 eV, HSE06 missed the measured gap by 0.3 eV on average, and was up to about 1 eV too narrow in ionic ones."}, "notes": ["HSE06's band edges were sought on its k-mesh, at points where the ground state's bands lie at or near their edges, and where its own levels pointed to a narrower gap. So a place that symmetry doesn't fix is usually taken from those bands, and is only rough.", "The change that spin–orbit coupling makes to the gap is from HSE06 made self-consistent with it.", "Coordinates of k are in the reciprocal axes of the conventional cell."], "structure": {"cell": {"a": 9.303, "b": 3.728, "c": 13.83}, "sites": [["Zr", "4c", 0.1622, 0.25, 0.0484], ["Sn", "4c", 0.0445, 0.25, 0.6715], ["S", "4c", 0.0113, 0.25, 0.8921], ["S", "4c", 0.1702, 0.25, 0.4928], ["S", "4c", 0.2719, 0.25, 0.2167]], "relaxed_in": "r²SCAN+rVV10", "starting_structure": "a measured one from the Crystallography Open Database"}, "values": {"band_gap_eV": 1.52, "gap_type": "direct", "valence_top_at": "near k = (0.2, 0, 0)", "conduction_bottom_at": "near k = (0.2, 0, 0)", "least_direct_gap_eV": 1.52, "band_gap_with_spin_orbit_eV": 1.52, "least_direct_gap_with_spin_orbit_eV": 1.52}, "measured": ["Measured: band gap 1.16 eV (powder, optical measurement).", "Measured: band gap 1.21 eV (powder, optical measurement)."], "ground_state": {"method": "r²SCAN+rVV10", "program": "dft", "energy_above_hull_meV_per_atom": 0, "band_gap_eV": 1.13, "band_gap_with_spin_orbit_eV": 1.13, "magnetic_order": "none"}, "notes_on_the_results": {"notes": ["The conduction bands are as low at Γ, to within 0.01 eV."]}, "run_times": {"this_property": ["HSE06 single point with band energies (20 atoms, 32 k-points, bands at 3 k-points): 28 s on 32 vCPUs (AMD EPYC).", "HSE06 single point with band energies (20 atoms, 10 k-points, bands at 2 k-points): 23 s on 16 vCPUs (AMD EPYC).", "HSE06+SOC single point with band energies (20 atoms, 10 k-points, bands at 2 k-points): 1.7 min on 32 vCPUs (AMD EPYC).", "Together these used 76 vCPU-minutes."]}}